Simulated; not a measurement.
{"formula": "Al2Si4O11", "space_group": "P-1", "property": "point defect", "of": {"defect": "Cl on O's site", "site": ["O", "1a", 0, 0, 0]}, "method": {"name": "HSE06 supercell at one k-point, with the atoms held where r²SCAN+rVV10 left them after a search in PBEsol, and corrected for its size", "program": "VASP 6.6.1, with our DFT code for the band gap and the permittivities, and pydefect 0.10.1 for the correction", "known_error": "Twenty donors' levels were 0.13 eV from measured ones on average, but the eight deeper than 0.1 eV were 0.3 off and the worst 1.2."}, "notes": ["The remaining notes are on the crystal's structure and ground state.", "The gap in r²SCAN+rVV10 is typically 20 to 30% too narrow, by our tests."], "caution": "Some of these results are doubtful; see the notes after them.", "values": {"host_band_gap_eV": 6.12, "stable_charges": [1, -1], "transition_levels": [{"charges": "+1/-1", "above_valence_band_eV": 4.46, "below_conduction_band_eV": 1.65}]}, "structure": {"cell": {"a": 5.182, "b": 5.189, "c": 9.364, "alpha": 85.86, "beta": 79.27, "gamma": 61.36}, "sites": [["Al", "2i", 0.1879, 0.1873, -0.0002], ["Si", "2i", 0.2324, 0.5103, 0.7021], ["Si", "2i", 0.4129, 0.137, 0.2993], ["O", "1a", 0, 0, 0], ["O", "2i", 0.0613, 0.2812, 0.3687], ["O", "2i", 0.1163, 0.4895, 0.8749], ["O", "2i", 0.3998, 0.1813, 0.6319], ["O", "2i", 0.461, 0.6432, 0.6755], ["O", "2i", 0.449, 0.0757, 0.1259]], "relaxed_in": "r²SCAN+rVV10", "starting_structure": "a measured one from the Crystallography Open Database"}, "ground_state": {"method": "r²SCAN+rVV10", "program": "our DFT code", "energy_above_hull_meV_per_atom": 56, "magnetic_order": "none"}, "notes_on_the_results": {"notes": ["Charges from +1 to −1 were calculated, in a supercell of 68 atoms whose images lie 10.4 Å apart. There, at one mean-value k-point, away from Γ, VASP relaxed 13 defect structures with PBEsol, and then, with r²SCAN+rVV10, the best at each charge that the defect held. A relaxation stops, often at its first step in the second functional, once it is predicted to gain under 4 meV more in the first or 8 meV in the second, and that gain is counted. One that runs out of steps may have up to 50 meV left. The size correction (after Kumagai and Oba) uses a static permittivity of 4.1 to 5.8 by axis. Of three sites it is on the one that is lowest at a charge of +1, by 1.84 and 1.93 eV in PBEsol. Its other charges were started only there, and on another site its levels may differ. Of the six sites that O has, only three were calculated.", "VASP then ran HSE06 on three of the defect's structures and on the perfect cell, with the atoms held. Those are the states that were stable in r²SCAN or might become so, and the hybrid hasn't tested any other charge. The valence-band top is the perfect cell's highest level, moved by r²SCAN's step from its k-point to the true top, and the gap of 6.1 eV is HSE06's by our DFT code.", "As the Fermi level rises through the gap, the defect's charge goes from +1 to −1. (+1/−1) lies 4.46 eV above the valence-band top and 1.65 eV below the conduction-band bottom. It takes more than one electron at once (negative U), and there the charge 0 lies 0.14 eV higher.", "Counting from the valence-band top, the study from r²SCAN+rVV10's energies, in the same gap, has (+1/−1) at 4.43 eV.", "At a charge of +1, it has 2 Al at 2.24 Å, where O had 2 Al at 1.67 Å, and lies 1.2 Å off the site. At a charge of −1, it has 2 Al at 2.64 Å, 8 O at 2.78 to 3.12 Å and 6 Si at 2.94 to 3.20 Å, where O had 2 Al at 1.67 Å, and lies 2.3 Å off the site.", "At a charge of −1 it has moved so far that it is really an interstitial beside a vacancy. Only the nearest neighbours are listed, so longer bonds may be left out.", "HSE06 often makes so wide a gap too narrow, by a few tenths of an eV or, in the widest, by over 2 eV, so levels may lie further from one edge or both than is given, and one just inside the true gap may be missed."]}, "run_times": {"this_property": ["Our DFT code, r²SCAN single point (17 atoms, 60 k-points): 8 s on 4 vCPUs (AMD EPYC).", "Our DFT code, r²SCAN single point (17 atoms, 196 k-points): 7 s on 16 vCPUs (AMD EPYC).", "Our DFT code, r²SCAN single point with band energies, 2 runs (17 atoms): 7 s (60 k-points, bands at 132 k-points) and 7 s (108 k-points, bands at 4 k-points) on 16 vCPUs (AMD EPYC).", "Our DFT code, r²SCAN single point with band energies (17 atoms, 60 k-points, bands at 7 k-points): 7 s on 4 vCPUs (AMD EPYC).", "Our DFT code, HSE06 single point with band energies (17 atoms, 30 k-points, bands at 1 k-point): 54 s on 16 vCPUs (AMD EPYC).", "Our DFT code, r²SCAN DFPT Γ-point phonons, permittivity and Born charges with their ground state (17 atoms, 60 k-points, further k-points of its own for the field's response): 27 s on 16 vCPUs (AMD EPYC).", "pydefect, finite-size charge corrections, 14 runs: 2 to 3 s each on 4 vCPUs, summing to 29 s.", "Its runs, timed or not, include those on the perfect crystal, and the semilocal search for the defect's structures."]}}